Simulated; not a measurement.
{"formula": "Li2EuGeSeS3", "space_group": "Cm", "property": "Bader charges", "method": {"name": "r²SCAN, with Bader's analysis of the density", "program": "our DFT code", "known_error": "In our tests on over 100 crystals, our DFT code's and VASP's mean charges of an element differed by 0.01 e in the median, and by about 0.3 e at most, in perchlorates, where our DFT code's match a calculation with all the electrons."}, "notes": ["A Bader charge is not an oxidation state: in a salt it's usually smaller, and in an alloy it also counts how the atoms share the space.", "Our own script averages the atoms' charges, and gives any maximum of the density on a bond between two like atoms of a non-metal or metalloid to those atoms.", "The remaining notes are on the crystal's structure and ground state.", "r²SCAN can make the volume of a compound of divalent Eu 5% too small.", "r²SCAN puts europium's filled 4f states too high, so the real gap may be much wider than r²SCAN's.", "r²SCAN can choose the wrong magnetic order, or give one to a crystal that really has none."], "caution": "The crystal's structure or ground state is in some doubt; see the notes after the results.", "structure": {"cell": {"a": 7.789, "b": 9.256, "c": 6.094, "beta": 129.03}, "sites": [["Li", "4b", 0, 0.2418, 0], ["Eu", "2a", 0.4911, 0, 0.5083], ["Ge", "2a", 0.9741, 0, 0.4863], ["Se", "2a", 0.3461, 0, 0.8979], ["S", "2a", 0.9471, 0, 0.1012], ["S", "4b", 0.3159, 0.303, 0.4947]], "relaxed_in": "r²SCAN", "starting_structure": "a calculated one from the Open Quantum Materials Database"}, "values": {"mean_charges_e": {"Li": 0.89, "Eu": 1.53, "Ge": 1.35, "Se": -1.09, "S": -1.19}, "mean_basin_volumes_Å3": {"Li": 3.8, "Eu": 21.0, "Ge": 12.7, "Se": 35.0, "S": 31.4}}, "ground_state": {"method": "r²SCAN", "program": "our DFT code", "energy_above_hull_meV_per_atom": 4, "magnetic_order": "antiferromagnetic", "kind_of_order_is_decided_in_this_method": false}, "notes_on_the_results": {"notes": ["The remaining notes are on the crystal's structure and ground state.", "The magnetic order is undecided, since the lowest states are too close to rank with confidence."]}, "run_times": {"this_property": ["Our DFT code, r²SCAN single point with Bader charges (16 atoms, 108 k-points, spin-polarised): 56 s on 16 vCPUs (Intel Xeon)."]}}